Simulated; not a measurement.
{"formula": "Zr3Ru2Pt", "space_group": "P4/mmm", "property": "orbital make-up of the electronic states", "method": {"name": "r²SCAN, with Löwdin's projections of the states", "program": "our DFT code", "known_error": "In our tests on 61 crystals, our DFT code and VASP agreed within 0.05 eV on a centre and 1 point on a share nine times in ten, but another choice of orbitals often changes a share by 10 to 60% of itself, and typically moves a centre by 0.1 eV, or by 0.3 for an early metal's d and 0.7 for a metal's p."}, "notes": ["Our DFT code projects the states on free atoms' orbitals, made orthogonal by Löwdin's method, and our own script averages over energy, so counts and shares are approximate.", "A shell's centre is the mean energy of the middle 80% of its filled states, over all its element's atoms, and its marks are the means around their 10% and 90% points. Its count includes its share of the bonds, so a formally empty shell has one too.", "Energies are from the Fermi level, and states are counted down to −12 eV, or −17 for Zr 4d. A shell may have gaps between its marks, so its centre is a mean and needn't be a level. Weight in a distant band can pull a mark far out, and the centre too.", "Densities of states are of both spins, and are converged to about 5%, except beside narrow peaks and in dips. Those at the Fermi level are averaged over about 0.1 eV, so beside a steep edge they take in its tail.", "The rest of the states lies in shells that aren't named, such as most elements' outer s, or in no orbital, as between the atoms. Most metals' empty p shells aren't projected on, so their neighbours' counts and shares take in part of that weight.", "These states are calculated without spin–orbit coupling, which would split Pt 5d."], "values": {"filled_shells": {"Zr 4d": {"electrons_per_atom": 2.9, "centre_eV": -3.02, "lower_mark_eV": -5.0, "upper_mark_eV": -0.7}, "Ru 4d": {"electrons_per_atom": 7.4, "centre_eV": -2.82, "lower_mark_eV": -4.2, "upper_mark_eV": -1.5}, "Pt 5d": {"electrons_per_atom": 8.9, "centre_eV": -4.12, "lower_mark_eV": -5.3, "upper_mark_eV": -2.1}}, "states_at_the_fermi_level_per_eV_per_atom": 0.64, "mean_states_per_eV_per_atom_in_ranges_from_the_fermi_level": {"−1.5 to 0 eV": 0.45, "−0.3 to 0 eV": 0.64, "0 to 0.3 eV": 0.65, "0 to 1.5 eV": 1.08}, "shares_at_the_fermi_level_percent": {"Zr 4d": 50, "Ru 4d": 21, "Pt 5d": 12, "the rest": 17}, "states_at_the_fermi_level_per_eV_per_atom_of_its_element": {"Zr 4d": 0.64, "Ru 4d": 0.39, "Pt 5d": 0.48}}, "structure": {"cell": {"a": 3.249, "c": 10.098}, "sites": [["Zr", "1a", 0, 0, 0], ["Zr", "2g", 0, 0, 0.3261], ["Ru", "2h", 0.5, 0.5, 0.1633], ["Pt", "1d", 0.5, 0.5, 0.5]], "relaxed_in": "r²SCAN", "starting_structure": "a calculated one from the Alexandria database"}, "ground_state": {"method": "r²SCAN", "program": "our DFT code", "energy_above_hull_meV_per_atom": 100, "magnetic_order": "none"}, "notes_on_the_results": {"notes": ["Within 1.5 eV of the Fermi level the density of states, per eV and atom and averaged over about 0.1 eV, is highest (1.45) at +1.40 eV. Within 1.5 eV of the Fermi level it is lowest (0.26) at −0.75 eV."]}, "run_times": {"this_property": ["Our DFT code, r²SCAN single point with density of states (6 atoms, 484 k-points, 2,800-point k-mesh for the density of states): 56 s on 4 vCPUs (Intel Xeon)."]}}